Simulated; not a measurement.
{"formula": "Sr2CeInS5", "space_group": "Cmc2_1", "property": "refractive index and optical absorption", "method": {"name": "r²SCAN+rVV10 by independent particles, moved to HSE06's gap, without excitons, local fields, phonons or spin–orbit coupling", "program": "dft", "known_error": "We have no test on magnets, and in our tests on 54 other crystals with direct gaps over 1.2 eV, it missed the refractive index measured below the gap by 3% on average."}, "notes": ["Spin–orbit coupling, which is left out, splits a partly filled f shell, and may change the gap and this spectrum markedly.", "The onsets share the error of HSE06's gap. We have no test on such magnets, and in our tests on 44 magnetic insulators of 3d metals HSE06 missed the measured gap by 0.7 eV on average.", "The remaining notes are on the crystal's structure and ground state.", "r²SCAN leaves the 4f electron of trivalent Ce at the Fermi level, which can make an insulator a metal. A partly filled 4f shell has several states in r²SCAN, and a calculation can end in one that is up to 0.1 eV per atom above the lowest.", "Beside the open 4f shell of trivalent Ce, Eu or Yb, the gap in r²SCAN+rVV10 usually opens at the 4f levels, and was 4 to 8 times too narrow in our tests on five oxides.", "r²SCAN+rVV10 can choose the wrong magnetic order, or give one to a crystal that really has none."], "caution": "Some of these results are doubtful; see the notes after them.", "values": {"refractive_index_at_long_wavelengths": 2.18, "electronic_permittivity": 4.76, "refractive_index_at_589_nm": 2.25, "refractive_index_at_589_nm_by_polarisation": {"along a": 2.25, "along b": 2.24, "along c": 2.26}, "birefringence_at_long_wavelengths": 0.016, "birefringence_at_589_nm": 0.019, "abbe_number": null, "onset_of_direct_absorption_at_1_per_μm_eV": 3.11, "onset_above_band_gap_eV": 0.61, "onset_of_direct_absorption_at_10_per_μm_eV": 5.16, "direct_absorption_at_589_nm_per_μm": 0, "efficiency_of_an_ideal_solar_cell_0.5_μm_thick_by_direct_absorption_percent": 3.6}, "structure": {"cell": {"a": 4.105, "b": 17.385, "c": 12.589}, "sites": [["Sr", "4a", 0, 0.1111, 0], ["Sr", "4a", 0, 0.1344, 0.3834], ["Ce", "4a", 0, 0.213, 0.6767], ["In", "4a", 0, 0.4732, 0.2359], ["S", "4a", 0, 0.049, 0.6287], ["S", "4a", 0, 0.2853, 0.0232], ["S", "4a", 0, 0.3201, 0.3251], ["S", "4a", 0, 0.373, 0.6888], ["S", "4a", 0, 0.4922, 0.9211]], "relaxed_in": "r²SCAN+rVV10", "starting_structure": "a calculated one from the Alexandria database"}, "ground_state": {"method": "r²SCAN+rVV10", "program": "dft", "energy_above_hull_meV_per_atom": 23, "magnetic_order": "ferromagnetic", "kind_of_order_is_decided_in_this_method": false}, "notes_on_the_results": {"notes": ["Every transition is moved up by 2.14 eV, which makes the least direct gap 2.55 eV, as in HSE06. The band gap in HSE06 is 2.50 eV, and without phonons nothing is absorbed between the two. The spectrum's run in the DFT code moved the transitions up by 1.58 eV, and our own script moved them from there to HSE06's direct gap, keeping their dipoles and finding the change in ε₁ by the Kramers–Kronig relation.", "The transition across r²SCAN+rVV10's least direct gap, at Γ, is forbidden or nearly so: its Kane energy 2|p|²/m is under 0.01 eV. The first transition at that point whose mean Kane energy is 1 eV or more lies 1.98 eV higher.", "Direct absorption that is under 1 per μm, but can still matter in a thick piece, begins at the least direct gap of 2.55 eV.", "Some polarisation reaches 1 per μm at 3.07 eV, and each has done so by 3.69 eV. But they don't all reach it at once until 4.63 eV. By axis, it is first reached at 3.12 eV along a, 3.07 eV along b and 3.69 eV along c.", "Up to 10 eV, the mean ε₂, smoothed by 0.1 eV, has a peak of 8.5 at 8.1 eV.", "The mean index rises by 0.0554 from 656 to 486 nm, for an Abbe number of 22.5, which doesn't count, since the crystal absorbs at or near those wavelengths.", "The mean indices, the absorption, its onsets and the efficiency are from n and k averaged over the three principal polarisations, whose permittivities are the eigenvalues of the complex tensor. The electronic permittivity is the mean of those eigenvalues in the static limit, and so needn't be the mean index squared.", "Sunlight (AM1.5G) offers 6.2 mA/cm² above the band gap of 2.50 eV, of which a film 500 nm thick on a mirror, with no reflection at its front, absorbs 1.8 by direct transitions. With only the radiative loss of a perfect absorber with that gap, a film's efficiency would be 3.6%. That is as uncertain as the absorption near the edge.", "The shift exceeds the gap that it corrects, so the strength of the absorption near the edge is uncertain. Where that absorption is strong, the index is uncertain too, even at long wavelengths. In a magnet one shift for all transitions is crude, and those within an ion's own shell, which colour many such crystals, are missing. r²SCAN+rVV10 misplaces the f levels of Ce, so the transitions from or to them are unreliable.", "The remaining notes are on the crystal's structure and ground state.", "The magnetic order is undecided, since the lowest states are too close to rank with confidence.", "The magnetic order is in doubt, since the runs that ranked the orders may have filled the orbitals differently."]}, "run_times": {"this_property": ["HSE06 single point with band energies, with its SCF unconverged (18 atoms, 20 k-points, bands at 5 k-points, spin-polarised): 3.4 min on 16 vCPUs (Intel Xeon).", "HSE06 single point with band energies, 2 runs (18 atoms, 20 k-points, bands at 5 k-points, spin-polarised): 9.8 to 18 min each on 16 vCPUs (Intel Xeon).", "PBEsol+U single point (18 atoms, 10 k-points, spin-polarised): 6.7 min on 4 vCPUs (Intel Xeon).", "PBEsol+U single point (18 atoms, 10 k-points, spin-polarised): 7 s on 16 vCPUs (Intel Xeon).", "PBEsol+U search for the lowest filling of the orbitals (18 atoms, 10 k-points, spin-polarised, light settings): 2.8 min on 4 vCPUs (Intel Xeon).", "r²SCAN+rVV10 single point with independent-particle optics, stopped by an error (18 atoms, 120 k-points, 126 empty bands, spin-polarised): 3.5 min on 16 vCPUs (Intel Xeon).", "r²SCAN+rVV10 single point with independent-particle optics, 2 runs (18 atoms, 120 k-points, spin-polarised): 7.0 min (1 k-point for the optics, 67 empty bands) and 31 min (126 empty bands, k·p interpolation between the k-points) on 16 vCPUs (Intel Xeon).", "Together these used 20 vCPU-hours.", "Of these, the runs added for an absorption spectrum (methods run: r²SCAN+rVV10) used 11 vCPU-hours.", "A calculation may also rest on runs that weren't added for it."]}}